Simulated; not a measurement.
{"formula": "MgSn2F6", "space_group": "P2_1/c", "property": "relaxed structure and formation energy", "method": {"name": "r²SCAN", "program": "dft", "known_error": "On oxides and halides in our tests, it missed measured formation enthalpies by 0.07 eV per atom and volumes by 1% on average. Its competing phases and elements may have used any of our builds. Put on one zero, their energies agreed within 0.13 meV per atom in nine of ten, but about one magnetic run in fifty ended in another state."}, "notes": ["A learned potential took the relaxation's first steps, and DFT finished it. No distortion of lower symmetry was looked for, except any that an order of spins or orbitals brings, so the crystal may be unstable against one.", "The values with spin–orbit coupling rest on a further run, with no atom moved. All the others leave it out.", "The hull is built from a list of measured and predicted phases of these elements, in the same method. Most of those were relaxed by a learned potential and then loosely by DFT, which in a few left the potential's cell as it was.", "A label such as F1 counts that element's sites, in the structure's order.", "The formation energy is relative to hcp Mg, grey Sn and F₂ molecules.", "The gap of a halide in r²SCAN is typically 25 to 35% too narrow, by our tests."], "structure": {"cell": {"a": 5.533, "b": 7.756, "c": 9.393, "beta": 124.01}, "sites": [["Mg", "2a", 0, 0, 0], ["Sn", "4e", 0.2648, 0.1197, 0.7411], ["F", "4e", 0.1799, 0.1169, 0.2239], ["F", "4e", 0.2978, 0.6848, 0.6088], ["F", "4e", 0.2715, 0.1313, 0.9657]], "relaxed_in": "r²SCAN", "before_relaxation": {"source": "a calculated one from the Alexandria database", "space_group": "P2_1/c", "cell": {"a": 5.636, "b": 7.675, "c": 9.391, "beta": 124.33}, "sites": [["Mg", "2a", 0, 0, 0], ["Sn", "4e", 0.2749, 0.1255, 0.7488], ["F", "4e", 0.1754, 0.1039, 0.2334], ["F", "4e", 0.285, 0.6977, 0.6023], ["F", "4e", 0.2889, 0.1347, 0.9824]]}}, "values": {"formation_energy_eV_per_atom": -2.856, "energy_above_hull_meV_per_atom": 27, "cohesive_energy_eV_per_atom": 4.36, "band_gap_eV": 4.54, "gap_is_direct": false, "least_direct_gap_eV": 4.65, "density_g_per_cm3": 3.73, "volume_Å3_per_atom": 18.56, "magnetic_order": "none", "formation_energy_with_spin_orbit_eV_per_atom": -2.849, "band_gap_with_spin_orbit_eV": 4.49, "least_direct_gap_with_spin_orbit_eV": 4.6, "dimensions_of_bonding": 3, "is_polar": false, "nearest_neighbours_Å": {"Mg–F": 1.97, "Sn–F": 2.07}, "neighbours": {"Mg": "6 F (2 at 1.97 and 4 at 1.98 Å) [MgF₆ octahedron]", "Sn": "3 F (1 at 2.07, 1 at 2.08 and 1 at 2.09 Å) [SnF₃ trigonal pyramid]", "F1": "1 Mg at 1.97 Å and 1 Sn at 2.08 Å", "F2": "1 Mg at 1.98 Å and 1 Sn at 2.07 Å", "F3": "1 Mg at 1.98 Å and 1 Sn at 2.09 Å"}, "shortest_distances_of_other_pairs_Å": {"Mg–Sn": 3.5}, "lowest_mixture_of_other_formulas": [{"formula": "SnF2", "space_group": "Pbcn", "share_of_atoms": 0.667, "formation_energy_eV_per_atom": -2.406, "structure_is_from": "our own calculations"}, {"formula": "MgF2", "space_group": "P4_2/mnm", "share_of_atoms": 0.333, "formation_energy_eV_per_atom": -3.835, "structure_is_from": "the Materials Project"}], "energy_above_that_mixture_meV_per_atom": 27}, "notes_on_the_results": {"notes": ["Through its 6 F, Mg shares corners with 6 Sn. Through its 3 F, Sn shares corners with 3 Mg.", "The SnF₂ in the mixture lies 4 meV per atom below a measured form, which is in space group C2/c (COD 1523455).", "An estimate puts this formula's other structure higher. It rests on a stored DFT result in the DFT code's r²SCAN+rVV10, shifted by a fit to the scale of the DFT code's r²SCAN. Only the shift depends on a structure that a learned potential relaxed.", "No moments survive from a start with parallel spins.", "The band gap is indirect, from a point near k = (0, 0.41, 0) to the zone-boundary point k = (0.5, 0.5, −0.5). The least direct gap lies at the zone-boundary point k = (0.5, 0.5, −0.5). Here k is in the reciprocal axes of the conventional cell."]}, "run_times": {"relaxation_and_ground_state": ["The learned potential PET-MAD, first guess at the structure, which DFT may not use (18 atoms): 9 s on 4 vCPUs (Intel Xeon).", "r²SCAN single point, 2 runs (18 atoms): 9 s (24 k-points) and 20 s (36 k-points, spin-polarised) on 4 vCPUs (AMD EPYC).", "r²SCAN single point (18 atoms, 120 k-points): 13 s on 16 vCPUs (AMD EPYC).", "r²SCAN relaxation (18 atoms, 36 k-points, 7 steps): 14 s on 16 vCPUs (AMD EPYC).", "r²SCAN single point with band energies, 2 runs (18 atoms, 36 k-points): 8 s (bands at 36 k-points) and 15 s (bands at 75 k-points) on 16 vCPUs (AMD EPYC).", "r²SCAN single point with band energies (18 atoms, 36 k-points, bands at 9 k-points): 11 s on 4 vCPUs (AMD EPYC).", "r²SCAN+SOC single point with band energies (18 atoms, 24 k-points, bands at 14 k-points): 14 s on 16 vCPUs (AMD EPYC).", "Together these used 20 vCPU-minutes."]}}